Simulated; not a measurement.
{"formula": "TaCoZn2", "space_group": "P4mm", "property": "magnetic ground state among collinear orders", "method": {"name": "r²SCAN", "program": "dft", "known_error": "On metals of V to Ni other than oxides and halides in our tests, it told rightly whether a magnet has a net moment or is an antiferromagnet in 82 of 96, made strong magnets' net moments 14% too large on average, and gave moments to 13 of 22 that have no magnetic order. Its competing phases and elements may have used any of our builds. Put on one zero, their energies agreed within 0.13 meV per atom in nine of ten, but about one magnetic run in fifty ended in another state."}, "notes": ["The moments are spins alone, and a site's is that within a sphere whose radius is about 0.4 of its atom's shortest bond.", "The values with spin–orbit coupling rest on a further run, with no atom moved and the spins started along c. All the others leave it out.", "r²SCAN puts the magnetic metals Cr, Fe and Co too low in energy beside many of their compounds, so one that has been made can seem unstable, most of all where that element is among its competing phases.", "Plain r²SCAN's moments in the antiferromagnetic metals that we tested were about right where the measured ones are large, but 1 to 2 μB too high where those are about 2 μB or less. Plain r²SCAN also gives moments, small or large, to many metals that have no magnetic order."], "caution": "Some of these results are doubtful; see the notes after them.", "structure": {"cell": {"a": 2.861, "c": 6.867}, "sites": [["Ta", "1a", 0, 0, 0], ["Co", "1b", 0.5, 0.5, 0.2449], ["Zn", "1a", 0, 0, 0.4591], ["Zn", "1b", 0.5, 0.5, 0.7076]], "relaxed_in": "r²SCAN", "starting_structure": "a calculated one from the Alexandria database"}, "values": {"magnetic_order": "antiferromagnetic", "kind_of_order_is_decided_in_this_method": true, "net_moment_μB_per_formula_unit": 0.0, "site_moments_μB": {"Co": [1.48, -1.48]}, "with_spin_orbit": {"sizes_of_spin_moments_μB": {"Co": 1.47}}, "without_it_on_the_same_k_points": {"sizes_of_spin_moments_μB": {"Co": 1.48}}, "list_of_orders": [{"order": "spins opposed in half of the Co–Co pairs at 2.91 Å and none at 6.66 Å", "energy_meV_per_magnetic_atom": -63}, {"order": "the ground state's order (spins opposed in all of the Co–Co pairs at 2.91 Å and none at 6.66 Å)", "energy_meV_per_magnetic_atom": -56}, {"order": "spins opposed in half of the Co–Co pairs at 2.91 Å and half at 6.66 Å", "energy_meV_per_magnetic_atom": -55}, {"order": "spins opposed in half of the Co–Co pairs at 2.91 Å and all at 6.66 Å", "energy_meV_per_magnetic_atom": -55}, {"order": "parallel spins", "energy_meV_per_magnetic_atom": 0}]}, "ground_state": {"method": "r²SCAN", "program": "dft", "energy_above_hull_meV_per_atom": 110}, "notes_on_the_results": {"notes": ["By their coarse meshes of k-points, the list's energies can be several meV off.", "Spins are opposed in all of the Co–Co pairs at 2.86 Å and in none at 4.05 Å. The spins form alternating (110) layers, 2.0 Å apart.", "This is the lowest state found from ten collinear starts. The list's distances and energies, per Co, are from rougher runs with fewer k-points, on the structure relaxed from parallel spins. With the two compared states relaxed and with the full k-points, this state lies 82 meV per Co below parallel spins. The order that is lowest in the list ends 3.5 meV per Co above this one. The list leaves out further states, from −54 up."]}}